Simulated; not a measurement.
{"material": "CuZr2S4", "space_group": "Fd-3m (227)", "method": "Plane-wave PAW DFT in our DFT code, on a perfect, fully ordered crystal, which may really be disordered, or stable only at another pressure or temperature. The main method, r²SCAN, relaxed it at 0 K within its space group, and searched its primitive cell for a lower electronic or magnetic state. Its Fermi surface is in r²SCAN, PBEsol, LAK (the meta-GGA of Lebeda, Aschebrock and Kümmel), HSE06 and r²SCAN with spin–orbit coupling, all from that structure and any moments, with no further search. Spin–orbit coupling is left out unless it's named. The interpolated bands were cut into sheets at a row of energies, for a thermal mean at 295 K, and Chambers's formula was summed over the electrons' semiclassical orbits on them, without magnetic breakdown. Except in any section on phonons, the scattering isn't calculated. Every state is assumed to have either the same mean free path λ or the same relaxation time, whose size then cancels from the weak-field Hall coefficient.", "definitions": "The Hall tensor R is that of E = (R B) × J, and is negative for electrons. Its mean is a third of its trace. The Hall density is 1/|eR|, from that mean, and counts the carriers only for a single round pocket. ρλ is the resistivity times an equal path, and its mean is that of the mean conductivity. The Hall mobility is the size of the mean R over the mean resistivity, so in an anisotropic metal it mixes directions. It's left out where the anisotropy is extreme, or puts it above the mobility for every choice of axes. The ballistic conductance is per area of the named plane. x lies along a, y in the plane of a and b, and z at right angles to both.", "tests": "Our tests, as shares of a Hall tensor's largest component (or of 0.5e-10 m³/C, if that is more), for assumed scattering: in the main method, finer meshes and sheets moved about 4,000 metals' tensors at 0 K by a median 0.3%, about one in 100 by over 10%, and the worst by 56%. Our own sum over the triangles stands in for the orbits where the usual sheets failed, where ρλ differs over tenfold between directions, or where the tensors at 0 and 295 K lie very far apart. In PBEsol, VASP with BoltzTraP2 repeated 131 cells of up to 8 atoms within a median 2.5% for equal paths and 5% for equal times, though a tenth were over about 20% off, and the worst 73%. The finer settings moved the mean transverse magnetoresistance at 100 T nm by a median 0.3% of itself and up to 20%, where it's over 0.001%. HSE06's k-mesh is twice as coarse as the others', and neither it nor the phonons' meshes were tested.", "lab_check": "Our Hall coefficients missed their lab check, which was fixed beforehand for equal paths. In 15 nonmagnetic compounds at room temperature, two of them silicides and none an aluminide, the main method's differed from the measured ones by a median 59%, with one sign wrong, and 5 of 14 elements' signs were wrong too. For equal times the compounds' differed by 57%, with no sign wrong. With the phonons' own scattering they differed by 39%, with no sign wrong, in the 14 that gave a value. Most of the measurements are of films or were read off figures, and three doubtful ones were left out. Other studies of three of our worst misses, which we looked for only afterwards, differ from those used by up to tenfold and lie nearer to ours, so these figures may overstate our errors up to twofold.", "series": ["Crystals in Fd-3m with 2 Cu, 8 S and 4 X in the primitive cell: Hall coefficients"], "doubts": ["Some of these results are doubtful; see the notes after them."], "with_the_phonons'_scattering": "Its phonons weren't calculated, so its stability is unchecked too.", "Hall_coefficient_at_295_K_for_assumed_scattering_1e-10_m3_C": {"r²SCAN": {"equal_mean_free_paths": -8.18, "equal_relaxation_times": -6.47}, "PBEsol": {"equal_mean_free_paths": -8.15, "equal_relaxation_times": -6.31}, "LAK": {"equal_mean_free_paths": -8.2, "equal_relaxation_times": -6.56}, "HSE06": {"equal_mean_free_paths": -8.24, "equal_relaxation_times": -6.37}, "r²SCAN with spin–orbit coupling": {"equal_mean_free_paths": -8.19, "equal_relaxation_times": -6.47}}, "its_mean_for_equal_paths": {"sign": "All 5 methods with a value have it negative, though they share that assumption.", "range_across_methods_1e-10_m3_C": 0.09, "as_percent_of_their_mean_size": 1.1}, "from_that_mean": {"r²SCAN": {"sign": "as of electrons", "Hall_density_1e22_per_cm3": 0.763, "Hall_density_per_atom": 0.153, "Hall_mobility_for_each_nm_of_path_cm2_V_s": 3.71}, "PBEsol": {"sign": "as of electrons", "Hall_density_1e22_per_cm3": 0.766, "Hall_density_per_atom": 0.154, "Hall_mobility_for_each_nm_of_path_cm2_V_s": 3.71}, "LAK": {"sign": "as of electrons", "Hall_density_1e22_per_cm3": 0.761, "Hall_density_per_atom": 0.153, "Hall_mobility_for_each_nm_of_path_cm2_V_s": 3.7}, "HSE06": {"sign": "as of electrons", "Hall_density_1e22_per_cm3": 0.758, "Hall_density_per_atom": 0.152, "Hall_mobility_for_each_nm_of_path_cm2_V_s": 3.68}, "r²SCAN with spin–orbit coupling": {"sign": "as of electrons", "Hall_density_1e22_per_cm3": 0.763, "Hall_density_per_atom": 0.153, "Hall_mobility_for_each_nm_of_path_cm2_V_s": 3.71}}, "by_band_in_r²SCAN_for_equal_paths": {"about": "The bands near the Fermi level, upwards in energy, but for those with next to no part. Two that a screw axis sticks together on a face of the zone count as one.", "bands": [{"percent_of_the_conductivity": 46.4, "part_of_the_mean_Hall_coefficient_1e-10_m3_C": -1.42}, {"percent_of_the_conductivity": 32.8, "part_of_the_mean_Hall_coefficient_1e-10_m3_C": -4.62}, {"percent_of_the_conductivity": 20.8, "part_of_the_mean_Hall_coefficient_1e-10_m3_C": -2.15}]}, "magnetoresistance": {"about": "The rise of the resistivity in a field, in % and to no finer than 0.001, for equal paths. It depends only on the field times the path. A mean is over fields and currents along x, y and z. These values have no lab check.", "transverse_mean": {"r²SCAN": {"100 T nm": 0.5, "1000 T nm": 18.0}, "PBEsol": {"100 T nm": 0.48, "1000 T nm": 19.0}, "LAK": {"100 T nm": 0.52, "1000 T nm": 18.0}, "HSE06": {"100 T nm": 0.53, "1000 T nm": 18.0}, "r²SCAN with spin–orbit coupling": {"100 T nm": 0.49, "1000 T nm": 18.0}}, "longitudinal_mean": {"r²SCAN": {"100 T nm": 0.048, "1000 T nm": 1.2}, "PBEsol": {"100 T nm": 0.052, "1000 T nm": 1.3}, "LAK": {"100 T nm": 0.049, "1000 T nm": 1.2}, "HSE06": {"100 T nm": 0.043, "1000 T nm": 1.1}, "r²SCAN with spin–orbit coupling": {"100 T nm": 0.046, "1000 T nm": 1.2}}}, "Fermi_surface": {"r²SCAN": {"rho_lambda_1e-16_ohm_m2": 22.1, "mean_speed_1e5_m_s": 4.59, "ballistic_conductance_1e15_S_m2": {"(001)": 0.318, "(110)": 0.343, "(111)": 0.353}}, "PBEsol": {"rho_lambda_1e-16_ohm_m2": 21.9, "mean_speed_1e5_m_s": 4.52, "ballistic_conductance_1e15_S_m2": {"(001)": 0.319, "(110)": 0.345, "(111)": 0.356}}, "LAK": {"rho_lambda_1e-16_ohm_m2": 22.2, "mean_speed_1e5_m_s": 4.45, "ballistic_conductance_1e15_S_m2": {"(001)": 0.318, "(110)": 0.341, "(111)": 0.351}}, "HSE06": {"rho_lambda_1e-16_ohm_m2": 22.4, "mean_speed_1e5_m_s": 5.31, "ballistic_conductance_1e15_S_m2": {"(001)": 0.315, "(110)": 0.338, "(111)": 0.348}}, "r²SCAN with spin–orbit coupling": {"rho_lambda_1e-16_ohm_m2": 22.1, "mean_speed_1e5_m_s": 4.59, "ballistic_conductance_1e15_S_m2": {"(001)": 0.318, "(110)": 0.343, "(111)": 0.353}}}, "at_0_K": {"Hall_coefficient_1e-10_m3_C": {"r²SCAN": {"equal_mean_free_paths": -8.21, "equal_relaxation_times": -6.45}}, "largest_change_of_a_component_with_finer_meshes_and_sheets_in_r²SCAN": {"equal_mean_free_paths": {"1e-10_m3_C": 0.008, "percent_of_the_largest_component": 0.1}, "equal_relaxation_times": {"1e-10_m3_C": 0.013, "percent_of_the_largest_component": 0.2}}}, "copper_calculated_likewise": {"Hall_coefficient_at_295_K_1e-10_m3_C": {"with_the_phonons'_scattering": {"r²SCAN": -0.399, "PBEsol": -0.389, "RPBE": -0.477}, "equal_mean_free_paths": {"r²SCAN": -0.357, "PBEsol": -0.358, "LAK": -0.35, "HSE06": -0.375}, "equal_relaxation_times": {"r²SCAN": -0.452, "PBEsol": -0.453, "LAK": -0.444, "HSE06": -0.472}}, "transverse_magnetoresistance_at_100_T_nm_percent": {"r²SCAN": 0.027, "PBEsol": 0.027, "LAK": 0.027, "HSE06": 0.028}}, "structure_in_r²SCAN": {"conventional_cell": {"lengths_A": [10.4038, 10.4038, 10.4038], "angles_deg": [90.0, 90.0, 90.0]}, "primitive_vectors_A": [[0.0, 5.2019, 5.2019], [5.2019, 0.0, 5.2019], [5.2019, 5.2019, 0.0]], "fractional_sites": [["Cu", 0.75, 0.75, 0.75], ["Cu", 0.5, 0.5, 0.5], ["Zr", 0.125, 0.125, 0.125], ["Zr", 0.125, 0.125, 0.625], ["Zr", 0.125, 0.625, 0.125], ["Zr", 0.625, 0.125, 0.125], ["S", 0.8764, 0.8764, 0.8764], ["S", 0.8764, 0.8764, 0.3707], ["S", 0.8764, 0.3707, 0.8764], ["S", 0.3707, 0.8764, 0.8764], ["S", 0.3736, 0.3736, 0.8793], ["S", 0.3736, 0.3736, 0.3736], ["S", 0.3736, 0.8793, 0.3736], ["S", 0.8793, 0.3736, 0.3736]]}, "notes_on_the_results": {"doubts": ["In HSE06 the program warned of a possible lower state, with a gap or unpaired spins, though true metals can get that warning too. None was searched for."]}, "run_times": ["r²SCAN relaxation of the crystal, with a search for lower electronic states, in our DFT code (14 atoms): 234 s on 32 vCPUs (Intel Xeon).", "r²SCAN Fermi sheets at 295 K, with their orbits in a magnetic field, in our DFT code (14 atoms): 272 s on 16 vCPUs (Intel Xeon).", "r²SCAN Fermi sheets at 0 K, with their orbits in a magnetic field, in our DFT code, 2 runs (14 atoms): 12 to 47 s each on 16 vCPUs (AMD EPYC, Intel Xeon).", "PBEsol Fermi sheets at 295 K, with their orbits in a magnetic field, in our DFT code (14 atoms): 150 s on 16 vCPUs (Intel Xeon).", "LAK Fermi sheets at 295 K, with their orbits in a magnetic field, in our DFT code (14 atoms): 100 s on 16 vCPUs (AMD EPYC).", "HSE06 Fermi sheets at 295 K, with their orbits in a magnetic field, in our DFT code (14 atoms): 145 s on 16 vCPUs (Intel Xeon).", "r²SCAN with spin–orbit coupling Fermi sheets at 295 K, with their orbits in a magnetic field, in our DFT code (14 atoms): 123 s on 16 vCPUs (AMD EPYC)."]}